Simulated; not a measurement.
{"formula": "ZrMoB3", "space_group": "Cmcm", "property": "plasma frequency and Fermi velocity", "method": {"name": "r²SCAN", "program": "The DFT code and BoltzTraP2 26.3.1", "known_error": "In our tests on 28 metals, its plasma frequencies missed the measured ones by 13% in the median and were mostly too high, most of all in the magnets Fe and FeSn, at 1.7 and 2.6 times the measured."}, "notes": ["BoltzTraP2 interpolated the bands from 2256 irreducible k-points. The sums over the Fermi surface are at 300 K, without spin–orbit coupling. The plasma frequency is Drude's, unscreened. All electrons are taken to have one mean free path λ, which isn't calculated. Correlations that make electrons heavier are left out."], "values": {"plasma_frequency_eV": 4.31, "rms_fermi_velocity_1e5_m_per_s": 5.51, "resistivity_times_mean_free_path_1e-16_ohm_m2": 15.1, "lowest_plasma_frequency_eV": 3.8, "highest_plasma_frequency_eV": 4.57, "resistivity_times_mean_free_path_along_best_axis_1e-16_ohm_m2": 13.2, "resistivity_times_mean_free_path_along_worst_axis_1e-16_ohm_m2": 18.9}, "structure": {"cell": {"a": 3.379, "b": 19.34, "c": 3.14}, "sites": [["Zr", "4c", 0, 0.0723, 0.25], ["Mo", "4c", 0, 0.7947, 0.25], ["B", "4c", 0, 0.3795, 0.25], ["B", "4c", 0, 0.4767, 0.25], ["B", "4c", 0, 0.6695, 0.25]], "relaxed_in": "r²SCAN", "starting_structure": "a calculated one from the Alexandria database"}, "ground_state": {"method": "r²SCAN", "program": "dft", "energy_above_hull_meV_per_atom": 65, "magnetic_order": "none"}, "notes_on_the_results": {"notes": ["The plasma frequency is 4.57 eV along c, 4.52 along a and 3.80 along b, with a root mean square of 4.31. On their own k-mesh, these sums have 0.24 states per eV and atom at the Fermi level.", "The resistivity times λ is 13.2 × 10⁻¹⁶ Ω m² along a, 14.4 along c and 18.9 along b, with a harmonic mean of 15.1."]}, "run_times": {"this_property": ["r²SCAN single point with band energies, 7 runs (10 atoms, 440 k-points): from 6 s (bands at 371 k-points) to 17 s (bands at 2,256 k-points) on 16 vCPUs (AMD EPYC), summing to 72 s.", "BoltzTraP2, band interpolation and Boltzmann transport, 4 runs (10 atoms): from 4 s (4 bands, 144 irreducible k-points) to 29 s (5 bands, 2,256 irreducible k-points) on 4 vCPUs (AMD EPYC), summing to 44 s.", "Together these used 22 vCPU-minutes."]}}